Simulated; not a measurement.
{"step": "cyclo[CH(SiH)CHCHCHCH]* → cyclo[CH(Si)CHCHCHCH]* + H*", "face": "ScSi(010)", "about": "Part of a network of reactions for the thermal atomic layer deposition of ScSi on itself. The slab was cut from the crystal at rev-vdW-DF2's lattice (a = 3.975, b = 9.870, c = 3.658 Å), and is 7.6 Å thick, with its lowest 50% of atoms held and Sc and Si outermost. In rev-vdW-DF2 it had the lowest surface energy of 26 endings of 9 low-index faces that aren't polar, each in its smallest cell, at chemical potentials midway between those of the film's equilibria with its two neighbouring solids. In rev-vdW-DF2's tests of this slab with Cl, CO and an adatom, a finer k-mesh than the energies' moved an energy of adsorption by up to 0.01 eV (0.6%), a wider cell (where the site was the same) by 0.007 eV (0.3%), and more held layers by 0.02 eV (1.1%), where the percentages are of those energies' mean size. Its low work function can bring the program's warning of density in the vacuum, but 7.5 Å more vacuum moved the energies of HN(CH₃)₂, CH₃ and Br by at most 0.001 eV (0.1% of their binding).", "method": "Plane-wave PAW DFT in our DFT code. rev-vdW-DF2 made the structures and vibrations, from starts that learned potentials proposed, and r²SCAN+rVV10, optB88-vdW and RPBE are single points on those structures. optB88-vdW is close kin to rev-vdW-DF2, so their agreement shows little, and RPBE has no dispersion, so it binds large fragments too weakly. A star marks what is adsorbed. Each fragment is alone in its cell on a clean face, where a film that grows is crowded and rough. Energies are electronic, with no zero-point energy unless they say so. The slab is Sc32Si32, with its lowest 32 atoms held, in a cell of 1.16 nm² by 25 Å, with a dipole correction. Its k-mesh is 2×2 shifted for structures and 3×3 for energies, which are extrapolated from a Gaussian smearing of 0.2 eV. Each energy had a search for lower electronic states. rev-vdW-DF2's also tested for a magnet, and the other methods have spin only where it found one. Wavenumbers are with the slab held still, so by the reduced mass the stretch of a bond to one of its atoms is too low, by up to about half where that atom is much the lighter. Reactants and products are each at their lowest found, and apart, from runs that aren't among those timed here. Atoms count as bonded within 1.22 times the sum of their covalent radii plus 0.1 Å, and hollows of different stacking aren't told apart.", "search": "The learned potential PET-MAD began 18 scans and 40 guesses with the bonds half made, and refined the lowest, which it also tried at 24 other places. Another learned potential climbed from 32 copies of the lowest tops. DFT tried 4 of the lowest paths, and a lower one may exist. Moves between sites and conformers are taken to be faster than the step. One calculator jumped between all these structures, which is the likely cause of any warning on its trajectory's energy.", "known_errors": ["Against 15 barriers of small molecules on Ru, Rh, Ir and NiAl, derived from measurements (three are those of functionals that match molecular beams, one of them RPBE), the mean absolute error was 0.41 eV (46% of the mean size) in rev-vdW-DF2, 0.50 (55%) in r²SCAN+rVV10, 0.35 (39%) in optB88-vdW and 0.16 (18%) in RPBE. On average rev-vdW-DF2 put the 7 from the gas 0.56 eV (77%) too low, the 5 splittings on the surface 0.29 eV (31%) too low and the 3 recombinations 0.28 eV (22%) too high. In rev-vdW-DF2, 29 differences between them of over 0.2 eV (0.87 on average) were 58% off, and 86% had the right sign. So rev-vdW-DF2 missed our pass mark (0.2 eV and 25%, with differences under 50% off and 85% right in sign). RPBE met it. Trends between faces are barely tested. No measured case had a halogen, a precursor or a large ligand, or was on Mo or a silicide.", "A random 162 steps were searched again on PET-MAD alone, about three times as hard and from another seed. In rev-vdW-DF2 its top was over 0.1 eV lower (about 14% of a typical barrier) in 24, and that much higher in 11. Only 10 of the lower ones were converged saddles that lead to the products, and those were at most 0.5 eV lower.", "As a test of the program alone, VASP made r²SCAN+rVV10 single points on the same structures for 1099 steps of smaller fragments without spin. Its barriers differed from our DFT code's by a mean 0.004 eV (0.6% of their mean size), and by at most 0.03."], "outcome": "The top is a saddle that was converged on DFT's forces, with a negative curvature along its mode. DFT relaxations from its two sides gave the structures before and after it. Those could stop at 0.05 eV/Å, so either may be a shelf and no true minimum.", "top_above_the_reactants_eV": {"rev-vdW-DF2": 0.5, "r²SCAN+rVV10": 0.5, "optB88-vdW": 0.48, "RPBE": 0.44, "range": "0.06 eV, 12% of their mean size (0.02 eV without RPBE)"}, "reaction_energy_eV": {"rev-vdW-DF2": -0.13, "r²SCAN+rVV10": -0.17, "optB88-vdW": -0.16, "RPBE": -0.22, "range": "0.09 eV, 53% of their mean size (0.04 eV without RPBE)", "signs": "agree"}, "rates": {"about": "By transition-state theory, at kT/h over the highest in free energy of the top and the two sides, with no tunnelling, diffusion or count of equivalent paths. Where two fragments meet, a constant is per site, and is to be multiplied by both coverages. The adsorbate's atoms vibrate harmonically on a rigid slab, with imaginary modes and those under 50 cm⁻¹ raised to that, which understates the entropy of what is loosely bound.", "°C": [200, 300, 400], "forward": {"rev-vdW-DF2_zero_point_change_to_the_top_eV": -0.09, "rev-vdW-DF2_prefactor_over_the_top_at_300_°C_per_s": "1.6e+13", "log10_rate_constant_per_s": {"rev-vdW-DF2": [8.7, 9.6, 10.2], "r²SCAN+rVV10": [8.7, 9.6, 10.2], "optB88-vdW": [9.0, 9.8, 10.4], "RPBE": [9.4, 10.1, 10.6], "range": [0.7, 0.5, 0.4], "range_without_RPBE": [0.3, 0.2, 0.2]}}, "backward": {"rev-vdW-DF2_zero_point_change_to_the_top_eV": -0.04, "rev-vdW-DF2_prefactor_over_the_top_at_300_°C_per_s": "1.4e+13", "log10_rate_constant_per_s": {"rev-vdW-DF2": [6.8, 8.0, 8.8], "r²SCAN+rVV10": [6.4, 7.6, 8.5], "optB88-vdW": [6.8, 8.0, 8.8], "RPBE": [6.4, 7.7, 8.5], "range": [0.4, 0.4, 0.3], "range_without_RPBE": [0.4, 0.4, 0.3]}}}, "in_rev-vdW-DF2": {"apart": {"cyclo[CH(SiH)CHCHCHCH]*": "Si to 2 Sc and 1 Si; H to 1 Sc; C to 1 Sc", "H*": "H to 2 Sc", "cyclo[CH(Si)CHCHCHCH]*": "Si to 2 Sc and 1 Si; C to 1 Sc (×2)"}, "along_the_path": {"before": {"eV_against_the_top_on_the_structures_mesh": -0.48, "parting_Si1–H2_Å": 1.61, "bonded": "Si to 2 Sc and 1 Si; H to 1 Sc; C to 1 Sc"}, "top": {"eV_against_the_top_on_the_structures_mesh": 0.0, "parting_Si1–H2_Å": 2.66, "bonded": "Si to 2 Sc and 1 Si; H to 1 Sc; C to 1 Sc (×2)"}, "after": {"eV_against_the_top_on_the_structures_mesh": -0.56, "parting_Si1–H2_Å": 3.93, "bonded": "Si to 2 Sc and 1 Si; H to 2 Sc; C to 1 Sc"}}, "at_the_top": {"bonds_to_the_slab_Å": {"Si1–Si(s)": [2.31], "Si1–Sc(s)": [2.68, 2.71], "H2–Sc(s)": [1.92], "C9–Sc(s)": [2.82], "C11–Sc(s)": [2.79]}, "own_bonds_Å": {"Si1–C3": 1.99, "C3–C5": 1.48, "C5–C7": 1.38, "C7–C9": 1.46, "C3–C11": 1.48, "C9–C11": 1.38}, "bader_charge_e": -1.3, "bader_charges_e": {"Si1": 0.08, "C3": -0.51, "C5": -0.13, "C7": -0.11, "C9": -0.12, "C11": -0.14}, "work_function_eV": {"clean": 2.93, "with_it": 3.33}, "d_band_centre_of_the_bonded_atoms_when_clean_eV": 1.38, "largest_move_of_a_slab_atom_Å": 0.19, "wavenumbers_cm-1": "397i 57 72 96 139 160 196 214 263 355 413 566 634 692 721 804 806 839 845 877 943 975 1006 1053 1085 1200 1230 1268 1352 1420 1485 2968 3085 3093 3102 3114", "structure_Å": "Si1 0.00 0.00 1.60; H2 -2.39 -1.10 1.98; C3 0.91 -1.06 3.01; H4 0.39 -0.67 3.90; C5 2.36 -0.79 2.93; H6 2.81 0.18 3.12; C7 3.03 -1.96 2.65; H8 4.11 -2.08 2.56; C9 2.05 -3.04 2.59; H10 2.29 -4.10 2.45; C11 0.80 -2.52 2.82; H12 -0.14 -3.07 2.92; Si(s) 0.50 -0.53 -0.60; Sc(s) 0.26 2.18 0.07; Sc(s) -2.23 -0.52 0.16; Sc(s) 0.71 -3.16 0.11"}}, "run_times": ["a search for a fragment's poses with the learned potential PET-MAD (76 atoms): 676 s on 16 vCPUs (AMD EPYC).", "a search for a step's saddles with the learned potential PET-MAD (76 atoms): 401 s on 16 vCPUs (AMD EPYC).", "rev-vdW-DF2 search for a saddle and its ends in our DFT code, with the learned potential PET-MAD choosing the steps, 2 runs (76 atoms): 798 to 2,601 s each on 16 vCPUs (AMD EPYC, Intel Xeon).", "rev-vdW-DF2 relaxation of a slab in our DFT code (64 atoms): 66 s on 16 vCPUs (Intel Xeon).", "rev-vdW-DF2 single point on a slab in our DFT code, with a search for lower electronic states, 3 runs (64 to 76 atoms): 26 to 277 s each on 16 vCPUs (AMD EPYC, Intel Xeon).", "r²SCAN+rVV10 single point on a slab in our DFT code, with a search for lower electronic states, 2 runs (64 to 76 atoms): 99 to 248 s each on 16 vCPUs (AMD EPYC, Intel Xeon).", "optB88-vdW single point on a slab in our DFT code, with a search for lower electronic states, 2 runs (64 to 76 atoms): 34 to 44 s each on 16 vCPUs (AMD EPYC).", "RPBE single point on a slab in our DFT code, with a search for lower electronic states, 2 runs (64 to 76 atoms): 35 to 48 s each on 16 vCPUs (AMD EPYC, Intel Xeon).", "searches for saddles and their ends with a learned potential, and not DFT (76 atoms): 27 s on one shared H100.", "rev-vdW-DF2 force constants of an adsorbate by finite differences in our DFT code, 2 runs (76 atoms): 549 to 595 s each on 16 vCPUs (AMD EPYC)."]}